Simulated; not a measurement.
{"formula": "YbTe", "space_group": "Fm-3m", "property": "the optical frequencies, with the atoms that move in each", "method": {"name": "lattice dynamics at Γ, starting from the crystal as relaxed in revPBE+D3", "program": "our DFT code", "run_in": "revPBE+D3", "as_run": ["Our DFT code calculated the vibrations at Γ by perturbation theory in revPBE+D3, for the relaxed crystal."], "in_general": "The harmonic frequencies at the zone centre of the primitive cell are calculated in the ground state's own method and magnetic order, for a metal or an insulator. They leave out the longitudinal shift, anharmonicity and the rest of the zone, so they can't show that a crystal is stable. Against 15 or more crystals' measurements, r²SCAN's and HSE06's highest frequency was typically 2 or 3% off, more if soft. Our DFT code gives the force constants, or VASP the forces on displaced atoms, from which our own scripts take them. The scripts impose the crystal's symmetry and the acoustic sum rule, and find the modes."}, "notes": ["Our DFT code calculated the vibrations at Γ by perturbation theory in revPBE+D3, for the relaxed crystal."], "structure": {"cell": {"a": 6.154}, "sites": [["Yb", "4a", 0, 0, 0], ["Te", "4b", 0.5, 0.5, 0.5]], "relaxed_in": "revPBE+D3", "starting_structure": "a measured one from the Crystallography Open Database"}, "values": {"lowest_optical_vibration_at_Γ_in_cm⁻¹": 131, "highest_vibration_at_Γ_without_the_longitudinal_shift_in_cm⁻¹": 131}, "notes_on_the_results": {"notes": ["Optical vibrations at Γ in cm⁻¹: 131 (×3). Its kinetic energy is 58% Te and 42% Yb.", "Each element's frequency in cm⁻¹, if one of its atoms moved in every primitive cell, all in step, with the other atoms held, as a root mean square over sites and directions: Yb 85 and Te 99. The root mean square of all the frequencies at Γ, with the three acoustic ones as zero, is 92 cm⁻¹."]}, "run_times": {"this_calculation": ["Our DFT code, revPBE+D3 DFPT Γ-point phonons with their ground state (2 atoms, 15×15×15 k-mesh): 26 s on 4 vCPUs (Intel Xeon)."]}}